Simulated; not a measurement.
{"formula": "Li3GaN2", "space_group": "Ia-3", "property": "effective masses", "method": {"name": "r²SCAN without spin–orbit coupling or phonons, as the bare bands' conductivity masses, averaged over each edge's carriers at 300 K", "program": "The DFT code and BoltzTraP2 26.3.1", "known_error": "In our tests against HSE06 with spin–orbit coupling, r²SCAN's mean masses were 8% off for the electrons of 12 semiconductors and 13% off for the holes of nine, which were mostly too light."}, "notes": ["The distance to the next band is the least at one k-point, among the states within 0.1 eV of the edge.", "The remaining notes are on the crystal's structure and ground state.", "The gap in r²SCAN is typically 20 to 30% too narrow, by our tests."], "structure": {"cell": {"a": 9.559}, "sites": [["Li", "48e", 0.1147, 0.1464, 0.3776], ["Ga", "16c", 0.118, 0.118, 0.118], ["N", "8a", 0, 0, 0], ["N", "24d", 0.2274, 0, 0.25]], "relaxed_in": "r²SCAN", "starting_structure": "a measured one from the Crystallography Open Database"}, "values": {"electron_mass_mₑ": 0.36, "electron_density_of_states_mass_mₑ": 0.35, "effective_density_of_conduction_states_at_300_K_per_cm3": 5.3e+18, "conduction_bottom_at": "Γ", "distance_to_the_next_conduction_band_eV": 0.12, "hole_mass_mₑ": 1.2, "hole_density_of_states_mass_mₑ": 3.9, "effective_density_of_valence_states_at_300_K_per_cm3": 1.9e+20, "valence_top_at": "Γ", "distance_to_the_next_valence_band_eV": 0.0}, "ground_state": {"method": "r²SCAN", "program": "dft", "energy_above_hull_meV_per_atom": 0, "magnetic_order": "none"}, "notes_on_the_results": {"notes": ["Three bands meet at the valence top."]}, "run_times": {"this_property": ["r²SCAN single point with band energies, 6 runs (48 atoms, 3×3×3 k-mesh): from 6 s (bands at 11 k-points) to 64 s (bands at 320 k-points) on 16 vCPUs (AMD EPYC), summing to 3.6 min.", "r²SCAN single point with band energies (48 atoms, 3×3×3 k-mesh, bands at 1 k-point): 10 s on 4 vCPUs (AMD EPYC).", "BoltzTraP2, band interpolation and Boltzmann transport (48 atoms, 12 bands, 448 irreducible k-points): 10 s on 4 vCPUs (AMD EPYC).", "Together these used 59 vCPU-minutes."]}}